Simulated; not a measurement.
{"formula": "NiMnSnSe3", "space_group": "P2_1/m", "property": "Mössbauer parameters", "of": {"nucleus": "119Sn"}, "method": {"name": "r²SCAN+rVV10", "program": "dft", "known_error": "In our tests its isomer shifts missed 27 measured ones by 0.12 mm/s on average, and its splittings were typically a quarter off, and too large for tin(II)."}, "notes": ["The parameters are for atoms at rest. Velocities are for the γ ray of 23.87 keV. The splitting has the sign of eQVzz, for the excited level's tabulated quadrupole moment Q of −132 mb (Stone, IAEA, INDC(NDS)-0833, 2021).", "The hyperfine field rests on the calculated magnetic order, leaves out its orbital and dipolar parts, and isn't given as a value. At Sb in Pd₂MnSb it was 15% too large (Phys. Rev. C 13, OSTI 7362589).", "The isomer shift is against CaSnO₃ or SnO₂, from the density at the nucleus by a straight line that is fitted to the measured shifts of 27 sites. How well it ranks similar crystals hasn't been tested.", "Spin–orbit coupling is left out, which can move the gradients at and beside Sn. In our tests it moved some heavy elements' by next to nothing, and Bi's in Bi₂Se₃ by over half.", "The gradients are those of the magnetic state, whose order, uneven filling of the orbitals or slight distortion can give a site a gradient or an asymmetry that the structure's symmetry forbids.", "The remaining notes are on the crystal's structure and ground state.", "Without a U, r²SCAN+rVV10 can turn an insulating sulfide or selenide with moments into a metal, as r²SCAN did GaV₄S₈ in our tests, though most such metals had no gap in HSE06 either.", "r²SCAN+rVV10 can give a metal moments that are too large, or that the real one lacks, and can choose the wrong order."], "caution": "The crystal's structure or ground state is in some doubt; see the notes after the results.", "values": {"sites": {"Sn": {"isomer_shift_mm_per_s": 2.95, "quadrupole_splitting_mm_per_s": 1.54, "Vzz_1e21_V_per_m2": -18.6, "asymmetry": 0.02, "Vzz_axis": "towards a neighbouring Ni", "contact_hyperfine_field_T": null}}}, "structure": {"cell": {"a": 7.708, "b": 3.962, "c": 8.723, "beta": 100.25}, "sites": [["Ni", "2e", 0.09, 0.25, -0.0203], ["Mn", "2e", 0.6595, 0.25, 0.64], ["Sn", "2e", 0.1658, 0.25, 0.7002], ["Se", "2e", 0.1197, 0.25, 0.3816], ["Se", "2e", 0.5725, 0.25, 0.3342], ["Se", "2e", 0.7782, 0.25, 0.9438]], "relaxed_in": "r²SCAN+rVV10", "starting_structure": "a calculated one from the Alexandria database"}, "ground_state": {"method": "r²SCAN+rVV10", "program": "dft", "energy_above_hull_meV_per_atom": 98, "magnetic_order": "ferrimagnetic"}, "notes_on_the_results": {"notes": ["At Sn the calculation gives a contact hyperfine field of −155.0 T, counted as positive along the crystal's net spin moment.", "By Löwdin's projections, Sn's valence shell holds 1.72 s and 1.94 p electrons, of which the p orbital along the axis of Vzz holds 0.77 electrons, and the two across it 0.59 each on average. These counts move charge from anions to cations, so they compare only between sites with like neighbours, and to about 0.03 electron. In our tests an imbalance of under 0.2 electron followed the gradient poorly. In a few test crystals an s electron was worth about +3.6 mm/s of shift, and a p electron −0.4.", "The remaining notes are on the crystal's structure and ground state.", "The crystal's relaxation moved far from the starting structure.", "The crystal's strongest bonds, judged by their lengths, formed layers before its relaxation, and now form a three-dimensional network."]}, "run_times": {"this_property": ["r²SCAN+rVV10 single point with electric field gradients, 2 runs (12 atoms, spin-polarised): 2.0 min (336 k-points) and 3.4 min (672 k-points) on 16 vCPUs (Intel Xeon).", "r²SCAN+rVV10 single point (12 atoms, 360 k-points, spin-polarised): 2.8 min on 16 vCPUs (Intel Xeon).", "Together these used 2.2 vCPU-hours."]}}